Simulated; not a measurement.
{"formula": "Am3TaO6", "space_group": "P2_1/c", "property": "effective masses", "method": {"name": "r²SCAN without spin–orbit coupling or phonons, as the bare bands' conductivity masses, averaged over each edge's carriers at 300 K", "program": "The DFT code and BoltzTraP2 26.3.1"}, "notes": ["A carrier's mass is the harmonic mean over directions.", "The distance to the next band is the least at one k-point, among the states within 0.1 eV of the edge.", "A density-of-states mass is that of one band with both spins which would hold as many carriers.", "The moments are held in their order, which a real crystal may have lost at 300 K. Another order, even of nearly the same energy, can halve or double a heavy mass.", "In reality an actinide's 5f bands are much changed by spin–orbit coupling and by correlation, which are left out, so the figures for any edge that is made of them are only a rough guide.", "Coordinates of k are in the reciprocal axes of the conventional cell.", "The remaining notes are on the crystal's structure and ground state.", "Nearly all the compounds of Am from which the hull is built are copies of like elements' compounds, so a missing competing phase is likelier than usual.", "A partly filled 5f shell has several states in r²SCAN, and a calculation can end in one that is up to 0.1 eV per atom above the lowest, with another gap and another ranking of the magnetic orders. In our tests against measurement, r²SCAN bound trivalent americium too weakly, by about 0.8 eV for each Am atom, and tetravalent by 0.4. So it can make americium divalent where it really isn't.", "The ground state's moments on americium are the spins alone, without the orbital moments that spin–orbit coupling brings. In trivalent americium, the usual kind, the orbital moment cancels the spin, so americium may really have no moment.", "r²SCAN puts the filled 5f levels of americium too high and the empty ones too low, so the real gap may be much wider than r²SCAN's, as it was by 1.5 to 2 eV in our tests of three dioxides.", "With spin–orbit coupling a gap in r²SCAN is usually too narrow, so it needn't be nearer the real one than the gap without.", "r²SCAN can choose the wrong magnetic order, or give one to a crystal that really has none."], "caution": "Some of these results are doubtful; see the notes after them.", "values": {"electron_mass_mₑ": 13, "electron_masses_by_direction_mₑ": {"at 9° from the normal to the ab plane": 11, "along b": 11, "at 9° from a": 19}, "electron_density_of_states_mass_mₑ": 12, "effective_density_of_conduction_states_at_300_K_per_cm3": 1.1e+21, "conduction_bottom_at": "zone-boundary point k = (0, 0.5, 0.5)", "distance_to_the_next_conduction_band_of_its_spin_eV": 0.0, "distance_to_the_conduction_bottom_of_the_other_spin_eV": 0.9, "hole_mass_mₑ": 19, "hole_masses_by_direction_mₑ": {"at 10° from the normal to the bc plane": 14, "along b": 21, "at 10° from c": 28}, "hole_density_of_states_mass_mₑ": 16, "effective_density_of_valence_states_at_300_K_per_cm3": 1.5e+21, "valence_top_at": "Γ", "distance_to_the_next_valence_band_of_its_spin_eV": 0.0, "distance_to_the_valence_top_of_the_other_spin_eV": "over 3"}, "structure": {"cell": {"a": 5.822, "b": 6.005, "c": 10.139, "beta": 124.65}, "sites": [["Am", "2a", 0, 0, 0], ["Am", "4e", 0.2682, 0.0555, 0.7479], ["Ta", "2d", 0.5, 0, 0.5], ["O", "4e", 0.1575, 0.043, 0.2762], ["O", "4e", 0.2853, 0.6823, 0.0598], ["O", "4e", 0.3971, 0.2241, 0.0684]], "relaxed_in": "r²SCAN", "starting_structure": "a guess, made by putting other elements into another crystal's structure, with its cell estimated from like compounds, by learned potentials and a fit to DFT's volumes"}, "ground_state": {"method": "r²SCAN", "program": "dft", "energy_above_hull_meV_per_atom": 0, "magnetic_order": "ferromagnetic", "kind_of_order_is_decided_in_this_method": false}, "notes_on_the_results": {"notes": ["Spin–orbit coupling, which is left out, takes much of r²SCAN's gap, so the real masses may be far from these, and even several times lighter.", "Two bands of one spin meet at the conduction bottom, to within 5 meV.", "Holes, whose edge lies at Γ: 13.8 mₑ at 10° from the normal to the bc plane, 21.4 along b and 27.7 at 10° from c, with a harmonic mean of 19.3. Their density-of-states mass, that of one band with both spins which would hold as many carriers as all their valleys do, is 15.6 mₑ. At the edge's own wavevector, the next band of its spin lies 0.03 eV lower. Among the states within 0.1 eV of the edge, that vertical distance falls to zero. The other spin's edge lies about 3.59 eV lower.", "HSE06 puts the valence top near k = (0, 0.22, 0), so the holes' masses may differ from these.", "The gap of these bands, 0.19 eV, is well under HSE06's, 0.91, so their edges may be other states than the real ones, or have other shapes.", "The remaining notes are on the crystal's structure and ground state.", "The magnetic order is undecided, since the lowest states are too close to rank with confidence.", "The gap depends on the order: in r²SCAN and on the same k-points, another state, with opposed spins and no net moment, has a gap that is 0.09 eV wider."], "on_the_method": {"known_error": "We have no test on magnets or on bands as narrow as its electrons' and holes', whose masses depend strongly on the functional, and whose real carriers often hop as small polarons."}}, "run_times": {"this_property": ["r²SCAN single point with band energies, 5 runs (20 atoms, 144 k-points, spin-polarised): from 61 s (bands at 63 k-points) to 3.9 min (bands at 320 k-points) on 16 vCPUs, summing to 13 min.", "BoltzTraP2, band interpolation and Boltzmann transport (20 atoms, 28 bands, 338 irreducible k-points): 8 s on 4 vCPUs (AMD EPYC).", "Together these used 3.5 vCPU-hours."]}}